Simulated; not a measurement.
{"formula": "ScCu4Zn2Al", "space_group": "R-3m", "property": "Bader charges", "method": {"name": "r²SCAN, with Bader's analysis of the density", "program": "our DFT code", "known_error": "In our tests on over 100 crystals, our DFT code's and VASP's mean charges of an element differed by 0.01 e in the median, and by about 0.3 e at most, in perchlorates, where our DFT code's match a calculation with all the electrons."}, "notes": ["Sites are numbered by element in the order of the structure's list, and are given only where an element's atoms differ by 0.05 e or more.", "A Bader charge is not an oxidation state: in a salt it's usually smaller, and in an alloy it also counts how the atoms share the space.", "Our own script averages the atoms' charges, and gives any maximum of the density on a bond between two like atoms of a non-metal or metalloid to those atoms.", "Electrons between the atoms, as in an electride, count as an atom's unless the density has a maximum there."], "values": {"mean_charges_e": {"Sc": 1.54, "Cu": -0.73, "Zn": -0.05, "Al": 1.5}, "charges_of_unlike_sites_e": {"Cu1": -0.69, "Cu2": -0.78}, "mean_basin_volumes_Å3": {"Sc": 10.4, "Cu": 15.7, "Zn": 13.8, "Al": 8.1}}, "structure": {"cell": {"a": 4.217, "c": 21.248}, "sites": [["Sc", "3a", 0, 0, 0], ["Cu", "6c", 0, 0, 0.1289], ["Cu", "6c", 0, 0, 0.3848], ["Zn", "6c", 0, 0, 0.2514], ["Al", "3b", 0, 0, 0.5]], "relaxed_in": "r²SCAN", "starting_structure": "a calculated one from the Alexandria database"}, "ground_state": {"method": "r²SCAN", "program": "our DFT code", "energy_above_hull_meV_per_atom": 99, "magnetic_order": "none"}, "run_times": {"this_property": ["Our DFT code, r²SCAN single point with Bader charges (8 atoms, 864 k-points): 38 s on 4 vCPUs (Intel Xeon)."]}}